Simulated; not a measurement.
{"formula": "CuMoO3F2", "space_group": "P2_1/m", "property": "relaxed structure and formation energy", "method": {"name": "r²SCAN", "program": "dft", "known_error": "On oxides and halides in our tests, it missed measured formation enthalpies by 0.07 eV per atom and volumes by 1% on average. Its competing phases and elements may have used any of our builds. Put on one zero, their energies agreed within 0.13 meV per atom in nine of ten, but about one magnetic run in fifty ended in another state."}, "notes": ["A learned potential took the relaxation's first steps, and DFT finished it. No distortion of lower symmetry was looked for, except any that an order of spins or orbitals brings, so the crystal may be unstable against one.", "The hull is built from a list of measured and predicted phases of these elements, in the same method. Most of those were relaxed by a learned potential and then loosely by DFT, which in a few left the potential's cell as it was.", "In our tests the cohesive energies of 22 transition metals missed by 0.4 eV per atom on average, and a compound carries its elements' errors in proportion.", "A label such as O1 counts that element's sites, in the structure's order.", "The formation energy is relative to fcc Cu, bcc Mo, O₂ molecules and F₂ molecules.", "Our list of phases has no other structure of this formula, so none was compared.", "Its gap is called direct or indirect in the zone of the magnetic cell, which is twice as large as the crystal's primitive cell and folds its bands.", "r²SCAN can choose the wrong magnetic order, or give one to a crystal that really has none."], "caution": "Some of these results are doubtful; see the notes after them.", "values": {"formation_energy_eV_per_atom": -1.992, "energy_above_hull_meV_per_atom": 0, "cohesive_energy_eV_per_atom": 4.82, "band_gap_eV": 1.84, "gap_is_direct": false, "least_direct_gap_eV": 1.88, "density_g_per_cm3": 4.6, "volume_Å3_per_atom": 12.65, "magnetic_order": "antiferromagnetic", "kind_of_order_is_decided_in_this_method": true, "net_moment_μB_per_formula_unit": 0.0, "dimensions_of_bonding": 3, "is_polar": false, "nearest_neighbours_Å": {"Mo–O": 1.73, "Cu–O": 1.89, "Cu–F": 1.92}, "neighbours": {"Cu": "2 O at 1.89 Å and 4 F (2 at 1.92 and 2 at 2.55 Å)", "Mo": "4 O (2 at 1.73, 1 at 1.86 and 1 at 1.91 Å) and 2 F at 2.15 Å [MoO₄F₂ octahedron, uneven bonds, angles 79 to 102°]", "O1": "2 Mo at 1.86 and 1.91 Å (152° apart)", "O2": "1 Mo at 1.73 Å and 1 Cu at 1.89 Å (Mo–O–Cu 164°)", "F": "2 Cu at 1.92 and 2.55 Å and 1 Mo at 2.15 Å"}, "shortest_distances_of_other_pairs_Å": {"Cu–Mo": 3.58, "Cu–Cu": 3.66, "Mo–Mo": 3.66}, "lowest_mixture_of_other_formulas": [{"formula": "MoO3", "space_group": "P2_1/c", "share_of_atoms": 0.571, "formation_energy_eV_per_atom": -2.069, "structure_is_from": "the Materials Project"}, {"formula": "CuF2", "space_group": "P2_1/c", "share_of_atoms": 0.429, "formation_energy_eV_per_atom": -1.833, "structure_is_from": "the Materials Project"}], "energy_above_that_mixture_meV_per_atom": -24}, "structure": {"cell": {"a": 3.656, "b": 9.633, "c": 5.223, "beta": 105.74}, "sites": [["Cu", "2a", 0, 0, 0], ["Mo", "2e", 0.2147, 0.25, 0.5277], ["O", "2e", 0.7442, 0.25, 0.6191], ["O", "4f", 0.1247, 0.1106, 0.3097], ["F", "4f", 0.3402, 0.1085, 0.8577]], "relaxed_in": "r²SCAN", "before_relaxation": {"source": "a calculated one from the Open Quantum Materials Database", "space_group": "P2_1/m", "cell": {"a": 3.648, "b": 9.443, "c": 5.203, "beta": 106.65}, "sites": [["Cu", "2a", 0, 0, 0], ["Mo", "2e", 0.2231, 0.25, 0.5355], ["O", "2e", 0.7589, 0.25, 0.6307], ["O", "4f", 0.1306, 0.1058, 0.3153], ["F", "4f", 0.3618, 0.1088, 0.8712]]}}, "notes_on_the_results": {"notes": ["Through its 2 O and 4 F, Cu shares edges with 2 Cu, and corners with 6 Mo. Through its 4 O and 2 F, Mo shares corners with 6 Cu and 2 Mo (Mo–O–Mo 152°).", "The MoO₃ in the mixture lies 28 meV per atom below a measured form, which is in space group Pnma (COD 9014987).", "The relaxed crystal is itself among the listed phases, one from OQMD.", "Without a U, the gap in r²SCAN of a compound with moments on an open d shell can be several times too narrow."]}, "run_times": {"relaxation_and_ground_state": ["The learned potential PET-MAD, first guess at the structure, which DFT may not use (14 atoms): 12 s on 4 vCPUs (AMD EPYC).", "r²SCAN single point, 7 runs (14 atoms): from 5 s (56 k-points, light settings) to 15 s (60 k-points, spin-polarised) on 4 vCPUs (AMD EPYC), summing to 63 s.", "r²SCAN single point, 12 runs (spin-polarised): from 5 s (28 atoms, 28 k-points, light settings) to 16 s (28 atoms, 108 k-points) on 16 vCPUs (AMD EPYC), summing to 1.9 min.", "r²SCAN relaxation (14 atoms, 60 k-points, spin-polarised, 8 steps): 11 s on 16 vCPUs (AMD EPYC).", "r²SCAN single point with band energies, 2 runs (28 atoms, 108 k-points, spin-polarised): 28 s (bands at 30 k-points) and 37 s (bands at 87 k-points) on 16 vCPUs (AMD EPYC).", "Together these used 56 vCPU-minutes."]}}